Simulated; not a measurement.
{"formula": "BaSi2O5", "space_group": "C2/c", "property": "electric field gradients and quadrupole couplings", "method": {"name": "r²SCAN", "program": "dft", "known_error": "In our tests on 74 crystals, 83 quadrupole couplings of various elements lay typically 10% from the measured ones, and within 25% four times in five, though small ones can be far off."}, "notes": ["The gradients are for atoms at rest. Vzz is the tensor's principal value of largest size. A coupling is the size of eQVzz/h, for the isotope's tabulated quadrupole moment Q (Stone, IAEA, INDC(NDS)-0833, 2021). A site's number counts its element's sites in the structure's order.", "The remaining notes are on the crystal's structure and ground state.", "The gap in r²SCAN is typically 20 to 30% too narrow, by our tests."], "structure": {"cell": {"a": 23.229, "b": 4.658, "c": 13.657, "beta": 97.53}, "sites": [["Ba", "4a", 0, 0, 0], ["Ba", "8f", 0.1638, 0.4522, 0.4363], ["Si", "8f", 0.0664, 0.1068, 0.7711], ["Si", "8f", 0.1022, 0.4118, 0.1505], ["Si", "8f", 0.2371, 0.3756, 0.1795], ["O", "4e", 0, 0.7699, 0.25], ["O", "8f", 0.0704, 0.4665, 0.5499], ["O", "8f", 0.0694, 0.1216, 0.1807], ["O", "8f", 0.0864, 0.0065, 0.379], ["O", "8f", 0.1077, 0.3791, 0.7477], ["O", "8f", 0.1687, 0.3228, 0.1354], ["O", "8f", 0.2296, 0.0076, 0.906], ["O", "8f", 0.237, 0.436, 0.7808]], "relaxed_in": "r²SCAN", "starting_structure": "a measured one from the Crystallography Open Database"}, "values": {"sites": {"Ba1": {"Vzz_1e21_V_per_m2": -9.37, "asymmetry": 0.2, "isotope": "137Ba", "quadrupole_coupling_size_MHz": 53.5, "highest_NQR_line_MHz": 26.9}, "Ba2": {"Vzz_1e21_V_per_m2": 7.28, "asymmetry": 0.41, "isotope": "137Ba", "quadrupole_coupling_size_MHz": 41.5, "highest_NQR_line_MHz": 21.3}, "Si1": {"Vzz_1e21_V_per_m2": -4.13, "asymmetry": 0.1}, "Si2": {"Vzz_1e21_V_per_m2": -3.83, "asymmetry": 0.04}, "Si3": {"Vzz_1e21_V_per_m2": -3.96, "asymmetry": 0.1}, "O1": {"Vzz_1e21_V_per_m2": 8.09, "asymmetry": 0.18, "Vzz_axis": "at 21° to its shortest bond (to Si)", "isotope": "17O", "quadrupole_coupling_size_MHz": 5.01, "highest_NQR_line_MHz": 1.49}, "O2": {"Vzz_1e21_V_per_m2": 3.49, "asymmetry": 0.18, "Vzz_axis": "towards a neighbouring Si", "isotope": "17O", "quadrupole_coupling_size_MHz": 2.16, "highest_NQR_line_MHz": 0.644}, "O3": {"Vzz_1e21_V_per_m2": 8.01, "asymmetry": 0.31, "Vzz_axis": "at 21° to its shortest bond (to Si)", "isotope": "17O", "quadrupole_coupling_size_MHz": 4.96, "highest_NQR_line_MHz": 1.46}, "O4": {"Vzz_1e21_V_per_m2": 3.83, "asymmetry": 0.2, "Vzz_axis": "towards a neighbouring Si", "isotope": "17O", "quadrupole_coupling_size_MHz": 2.37, "highest_NQR_line_MHz": 0.705}, "O5": {"Vzz_1e21_V_per_m2": 7.36, "asymmetry": 0.56, "Vzz_axis": "at 24° to its shortest bond (to Si)", "isotope": "17O", "quadrupole_coupling_size_MHz": 4.56, "highest_NQR_line_MHz": 1.3}, "O6": {"Vzz_1e21_V_per_m2": 7.86, "asymmetry": 0.18, "Vzz_axis": "at 18° to its shortest bond (to Si)", "isotope": "17O", "quadrupole_coupling_size_MHz": 4.87, "highest_NQR_line_MHz": 1.45}, "O7": {"Vzz_1e21_V_per_m2": 3.94, "asymmetry": 0.11, "Vzz_axis": "towards a neighbouring Si", "isotope": "17O", "quadrupole_coupling_size_MHz": 2.44, "highest_NQR_line_MHz": 0.73}, "O8": {"Vzz_1e21_V_per_m2": 7.93, "asymmetry": 0.47, "Vzz_axis": "at 18° to its shortest bond (to Si)", "isotope": "17O", "quadrupole_coupling_size_MHz": 4.91, "highest_NQR_line_MHz": 1.42}}}, "ground_state": {"method": "r²SCAN", "program": "dft", "energy_above_hull_meV_per_atom": 0, "magnetic_order": "none"}, "notes_on_the_results": {"notes": ["By Löwdin's projections, O1's p orbital along the axis of Vzz holds 1.59 electrons, and the two across it 1.81 each on average; O3's p orbital along the axis of Vzz holds 1.60 electrons, and the two across it 1.80 each on average; O8's p orbital along the axis of Vzz holds 1.60 electrons, and the two across it 1.80 each on average. These counts move charge from anions to cations, so they compare only between sites with like neighbours, and to about 0.03 electron. They can explain a change of tens of percent in a gradient, but no smaller one."]}, "run_times": {"this_property": ["r²SCAN single point with electric field gradients (48 atoms, 60 k-points): 16 s on 16 vCPUs (AMD EPYC).", "r²SCAN single point (48 atoms, 60 k-points): 18 s on 16 vCPUs (AMD EPYC).", "Together these used 9.1 vCPU-minutes."]}}